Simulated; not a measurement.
{"formula": "MgNiRh4Ga2", "space_group": "P4/mmm", "property": "magnetocrystalline anisotropy and orbital moments", "method": {"name": "r²SCAN with spin–orbit coupling, in the projected form, by second variation, summed by tetrahedra", "program": "dft", "known_error": "On 20 ferromagnetic metals in our tests, given their measured structures and orders, it had the measured easy direction for 16 and the anisotropy constant within a factor of two for 10, but another order can reverse its sign. r²SCAN has no unique form for spins that can tilt. On 60 random magnets with small cells, in the DFT code but with smearing, older PAW data and coarser k-meshes, the spin–orbit part in its multicollinear form, which we trust less, differed from the projected form's by a median of 21%, and had the other sign for 6. In the projected form, second variation came within 10% of self-consistent runs for 56 of the 58 of those that had both."}, "notes": ["The anisotropy is for 0 K, and includes the dipolar energy. We haven't tested the orbital moments against measurements.", "The remaining notes are on the crystal's structure and ground state.", "r²SCAN can give a metal moments that are too large, or that the real one lacks, and can choose the wrong order."], "structure": {"cell": {"a": 4.233, "c": 5.991}, "sites": [["Mg", "1a", 0, 0, 0], ["Ni", "1d", 0.5, 0.5, 0.5], ["Rh", "4i", 0, 0.5, 0.2589], ["Ga", "1b", 0, 0, 0.5], ["Ga", "1c", 0.5, 0.5, 0]], "relaxed_in": "r²SCAN", "starting_structure": "a calculated one from the Open Quantum Materials Database"}, "values": {"anisotropy_constant_MJ_per_m3": -0.17, "anisotropy_energy_meV_per_magnetic_atom": -0.12, "easy_plane_at_right_angles_to": "c", "direction_is_clear_of_the_k_point_error": true, "field_that_turns_it_out_of_the_plane_T": 1.8, "spin_magnetisation_T": 0.25, "orbital_moments_μB": {"spins along c": {"Ni": 0.092, "Rh": 0.017}, "spins along a": {"Ni": 0.093, "Rh": 0.014}}}, "ground_state": {"method": "r²SCAN", "program": "dft", "energy_above_hull_meV_per_atom": 6, "magnetic_order": "ferromagnetic"}, "notes_on_the_results": {"notes": ["Spin–orbit coupling is added to the collinear state by second variation. In r²SCAN the spin moments within atomic spheres are Ni 1.16, Rh 0.34 μB. The magnetic atoms are taken to be those of Ni.", "The spins lie in the plane at right angles to c. Along c they cost 0.116 meV per magnetic atom more, so K = −0.174 MJ/m³, to within about 0.045 from the k-points and how they are summed.", "In meV per magnetic atom, the energy along a less that along c is made of −0.132 from spin–orbit coupling in second variation with smearing, +0.018 from removing the smearing and −0.002 from the dipolar fields between the atoms (without a sample's shape). Half the change in each element's spin–orbit energy is Mg +0.000, Ni +0.124, Rh −0.239, Ga +0.004. That splits what two elements cause together equally between them, and would add up to the first part if second order were exact.", "Orbital moments are means over a site's atoms, projected on orthogonalised (Löwdin) atomic orbitals, in second variation, and positive where parallel to the atom's spin.", "As a magnet it has no easy axis, and so no magnetic hardness.", "The dipolar part is summed over the spin density of the run without spin–orbit coupling. It leaves out each atom's field on itself, taking an atom to be all the points that lie nearest to it.", "In its projected form, r²SCAN sees the spin density only along the direction that is being tested, so a tilt of the spins away from that direction has no exchange field.", "The finest k-mesh has 4,536 points. The directions' energies are summed on it by tetrahedra, which have no smearing but converge more slowly with the k-mesh. The density, the spin and orbital moments and the elements' shares have a Gaussian smearing of 0.1 eV. The PAW data and the cutoff, of 528 eV, are the defaults of the DFT code."]}, "run_times": {"this_property": ["r²SCAN single point (8 atoms, 567 k-points, spin-polarised): 74 s on 4 vCPUs (Intel Xeon).", "NumPy and SciPy, dipolar sum over the spin density: 10 s on 4 vCPUs (Intel Xeon).", "r²SCAN single point with force-theorem magnetic anisotropy, continued from the converged state (8 atoms, 567 k-points, 4,536-point k-mesh for the non-self-consistent bands, spin-polarised): 9.7 min on 4 vCPUs (Intel Xeon).", "Together these used 45 vCPU-minutes."]}}